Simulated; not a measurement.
{"formula": "Mg30ZnFeO32", "space_group": "P4/mmm", "property": "relaxed structure and formation energy", "method": {"name": "r²SCAN+U (U = 2.5 eV on Fe)", "program": "dft", "known_error": "On oxides and halides with a U in our tests, it missed measured formation enthalpies by 0.03 eV per atom and volumes by 1% on average. Its competing phases and elements may have used any of our builds. Put on one zero, their energies agreed within 0.13 meV per atom in nine of ten, but about one magnetic run in fifty ended in another state."}, "notes": ["A learned potential took the relaxation's first steps, and DFT finished it. No distortion of lower symmetry was looked for, except any that an order of spins or orbitals brings, so the crystal may be unstable against one.", "The hull is built from a list of measured and predicted phases of these elements, in the same method. Most of those were relaxed by a learned potential and then loosely by DFT, which in a few left the potential's cell as it was.", "The energies of the metals with a U, and of O₂, F₂ and Cl₂, each have a shift that is fitted to measured formation enthalpies.", "A label such as Mg1 counts that element's sites, in the structure's order.", "The formation energy is relative to hcp Mg, hcp Zn, Fe's fitted energy and O₂'s fitted energy.", "In our tests on oxides, the gap in r²SCAN with a U missed measured ones by 0.5 eV on average, and was about as often too wide as too narrow.", "r²SCAN+U can choose the wrong magnetic order, or give one to a crystal that really has none."], "caution": "Some of these results are doubtful; see the notes after them.", "values": {"formation_energy_eV_per_atom": -2.95, "energy_above_hull_meV_per_atom": 5, "band_gap_eV": 3.36, "density_g_per_cm3": 3.78, "volume_Å3_per_atom": 9.34, "magnetic_order": "ferromagnetic", "kind_of_order_is_decided_in_this_method": false, "net_moment_μB_per_formula_unit": 4.0, "dimensions_of_bonding": 3, "is_polar": false, "nearest_neighbours_Å": {"Mg–O": 2.05, "Fe–O": 2.08, "Zn–O": 2.13}, "neighbours": {"Mg1, Mg2, Mg3, Mg4, Mg5, Mg6, Mg7 and Mg8": "6 O at 2.05 to 2.12 Å [MgO₆ octahedron]", "Zn": "6 O at 2.13 Å [ZnO₆ octahedron]", "Fe": "6 O (2 at 2.08 and 4 at 2.17 Å) [FeO₆ octahedron]", "O1, O3, O4, O5 and O8": "6 Mg at 2.09 to 2.11 Å", "O2": "1 Fe at 2.08 Å, 4 Mg at 2.12 Å and 1 Zn at 2.13 Å", "O6": "5 Mg (1 at 2.09, 2 at 2.10 and 2 at 2.11 Å) and 1 Zn at 2.13 Å", "O7": "5 Mg (1 at 2.05, 2 at 2.10 and 2 at 2.11 Å) and 1 Fe at 2.17 Å"}, "shortest_distances_of_other_pairs_Å": {"Mg–Mg": 2.97, "Mg–Fe": 2.98, "Mg–Zn": 2.98}, "lowest_mixture_of_other_formulas": [{"formula": "MgO", "space_group": "Fm-3m", "share_of_atoms": 0.927, "formation_energy_eV_per_atom": -3.047, "structure_is_from": "the Materials Project"}, {"formula": "MgFe2O4", "space_group": "P4_122", "share_of_atoms": 0.036, "formation_energy_eV_per_atom": -2.111, "structure_is_from": "the Materials Project"}, {"formula": "ZnO", "space_group": "P6_3mc", "share_of_atoms": 0.031, "formation_energy_eV_per_atom": -1.71, "structure_is_from": "the Materials Project"}, {"formula": "Fe", "share_of_atoms": 0.005}], "energy_above_that_mixture_meV_per_atom": 5}, "structure": {"cell": {"a": 8.43, "c": 8.41}, "sites": [["Mg", "1a", 0, 0, 0], ["Mg", "1b", 0, 0, 0.5], ["Mg", "2e", 0, 0.5, 0.5], ["Mg", "2f", 0, 0.5, 0], ["Mg", "4j", 0.25, 0.25, 0], ["Mg", "4k", 0.2503, 0.2503, 0.5], ["Mg", "8s", 0.2499, 0, 0.2502], ["Mg", "8t", 0.2488, 0.5, 0.2501], ["Zn", "1c", 0.5, 0.5, 0], ["Fe", "1d", 0.5, 0.5, 0.5], ["O", "2g", 0, 0, 0.2496], ["O", "2h", 0.5, 0.5, 0.2528], ["O", "4i", 0, 0.5, 0.249], ["O", "4l", 0.2498, 0, 0], ["O", "4m", 0.2492, 0, 0.5], ["O", "4n", 0.2478, 0.5, 0], ["O", "4o", 0.2431, 0.5, 0.5], ["O", "8r", 0.2505, 0.2505, 0.2498]], "relaxed_in": "r²SCAN+U (U = 2.5 eV on Fe)", "before_relaxation": {"source": "a calculated one from the Materials Project", "space_group": "P4/mmm", "cell": {"a": 8.532, "c": 8.52}, "sites": [["Mg", "1a", 0, 0, 0], ["Mg", "1b", 0, 0, 0.5], ["Mg", "2e", 0, 0.5, 0.5], ["Mg", "2f", 0, 0.5, 0], ["Mg", "4j", 0.25, 0.25, 0], ["Mg", "4k", 0.2502, 0.2502, 0.5], ["Mg", "8s", 0.2501, 0, 0.2502], ["Mg", "8t", 0.2492, 0.5, 0.2499], ["Zn", "1c", 0.5, 0.5, 0], ["Fe", "1d", 0.5, 0.5, 0.5], ["O", "2g", 0, 0, 0.2499], ["O", "2h", 0.5, 0.5, 0.2513], ["O", "4i", 0, 0.5, 0.2497], ["O", "4l", 0.2499, 0, 0], ["O", "4m", 0.2496, 0, 0.5], ["O", "4n", 0.2467, 0.5, 0], ["O", "4o", 0.2445, 0.5, 0.5], ["O", "8r", 0.2504, 0.2504, 0.2498]]}}, "notes_on_the_results": {"notes": ["Through its 6 O, each Mg shares edges with 10 to 12 Mg, 0 to 1 Zn and 0 to 1 Fe, and corners with 4 to 6 Mg (Mg–O–Mg 177 to 180°), 0 to 2 Zn and 0 to 2 Fe. Through its 6 O, Zn shares edges with 12 Mg, and corners with 4 Mg and 2 Fe. Through its 6 O, Fe shares edges with 12 Mg, and corners with 4 Mg and 2 Zn.", "The lowest calculated mixture of competing phases rests on the fitted energy of Fe, with which that metal's compounds are usually off by 0.1 eV for each of its atoms, and seldom by over 0.3. Alloys and other metal-rich compounds of Fe are left out in r²SCAN+U, and one of them might lower the mixture.", "The magnetic order is undecided, since the lowest states are too close to rank with confidence. The spins lie 8.4 Å or more apart and hardly couple, so they would be paramagnetic at all but the lowest temperatures.", "Occupations of the d shells' natural orbitals, out of 1 for each spin, with U = 2.5 eV on Fe: Fe, majority 1.00 × 4, 0.99 and minority 0.99, 0.14, 0.09, 0.04 × 2.", "The electrons with a U may settle in several states, and this is the lowest that a search found in this cell.", "Whether the band gap is direct is left open, since the calculated cell is nearly 32 copies of a smaller one, whose bands it folds together."]}, "run_times": {"relaxation_and_ground_state": ["The learned potential PET-OMat, first guess at the structure, which DFT may not use (64 atoms): 8 s on 4 vCPUs (AMD EPYC).", "r²SCAN+U single point, 14 runs (spin-polarised): from 17 s (128 atoms, 8 k-points, light settings) to 2.0 min (128 atoms, 48 k-points) on 16 vCPUs, summing to 7.3 min.", "r²SCAN+U single point (64 atoms, 3×3×3 k-mesh, light settings): 14 s on 4 vCPUs (AMD EPYC).", "r²SCAN+U search for the lowest filling of the orbitals, 2 runs (64 atoms, 4 k-points, spin-polarised, light settings): 30 s to 4.8 min each on 4 vCPUs.", "r²SCAN+U relaxation (64 atoms, 3×3×3 k-mesh, spin-polarised, 5 steps): 45 s on 16 vCPUs (Intel Xeon).", "r²SCAN+U single point with band energies, 2 runs (64 atoms, 96 k-points, spin-polarised): 82 s (bands at 49 k-points) and 2.3 min (bands at 52 k-points) on 16 vCPUs (Intel Xeon).", "Together these used 3.5 vCPU-hours."]}}